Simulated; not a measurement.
{"formula": "Cs4Os2OCl10", "space_group": "Pbca", "property": "spin–orbit splittings at the band edges", "method": {"name": "r²SCAN with spin–orbit coupling", "program": "dft", "known_error": "In our tests on 11 semiconductors with no atom heavier than tellurium, r²SCAN's split-off energies were typically 5% under the measured ones (in Carrier and Wei, arXiv:cond-mat/0403409), while its gaps are usually too narrow, and its spin splittings have had only one test against measurement (Sakano et al., arXiv:1205.3005)."}, "notes": ["The bands, and so the gap, were made self-consistent with spin–orbit coupling, with no atom moved.", "The crystal has an inversion, which with time reversal keeps every level twofold, so no band's spins are split.", "The remaining notes are on the crystal's structure and ground state.", "With spin–orbit coupling a gap in r²SCAN+rVV10 is usually too narrow, so it needn't be nearer the real one than the gap without."], "caution": "The crystal's structure or ground state is in some doubt; see the notes after the results.", "values": {"r²SCAN_gap_without_the_coupling_eV": 1.04, "r²SCAN_gap_with_the_coupling_eV": 0.7, "valence_top_at": "Γ", "conduction_bottom_at": "Γ", "valence_spin_splitting_meV": 0, "valence_spin_splitting_coefficient_α_eV_Å": 0, "conduction_spin_splitting_meV": 0, "conduction_spin_splitting_coefficient_α_eV_Å": 0}, "structure": {"cell": {"a": 11.476, "b": 13.831, "c": 12.511}, "sites": [["Cs", "8c", 0.0203, 0.1455, 0.2755], ["Cs", "8c", 0.2129, 0.637, 0.8972], ["Os", "8c", 0.0913, 0.5926, 0.5565], ["O", "4a", 0, 0, 0], ["Cl", "8c", 0.0177, 0.0967, 0.7812], ["Cl", "8c", 0.028, 0.2193, 0.0121], ["Cl", "8c", 0.2088, 0.7156, 0.6308], ["Cl", "8c", 0.2101, 0.6041, 0.4012], ["Cl", "8c", 0.2252, 0.0179, 0.1342]], "relaxed_in": "r²SCAN+rVV10", "starting_structure": "a calculated one from the Materials Project"}, "ground_state": {"method": "r²SCAN+rVV10", "program": "dft", "energy_above_hull_meV_per_atom": 12, "magnetic_order": "none"}, "notes_on_the_results": {"notes": ["Without the coupling, neither edge is a threefold level that lies clear of the other bands, so no split-off energy is given.", "The remaining notes are on the crystal's structure and ground state.", "The ground state's band edges weren't searched for again with spin–orbit coupling, so its gap with that may be too wide.", "At its size, the gap in r²SCAN+rVV10 is typically 20 to 40% too narrow, by our tests, and can be under half the real one."]}, "run_times": {"this_property": ["r²SCAN single point, 2 runs (68 atoms): 15 s (8 k-points) and 84 s (24 k-points) on 16 vCPUs.", "r²SCAN single point with band energies, 2 runs (68 atoms, 8 k-points): 25 s (bands at 11 k-points) and 51 s (bands at 42 k-points) on 16 vCPUs (AMD EPYC).", "r²SCAN+SOC single point with band energies (68 atoms, 8 k-points, with a search for the band edges over many further k-points): 1.7 min on 16 vCPUs (AMD EPYC).", "Together these used 74 vCPU-minutes."]}}